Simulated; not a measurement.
{"formula": "Ca2NiCoSi4O12", "space_group": "C2", "property": "band gap and magnetic moments under pressure", "method": {"name": "r²SCAN+U (U = 2.4 eV on Ni and 2.3 eV on Co), from cells of slightly less and more volume with the shape and atoms relaxed, at 0 K", "program": "dft", "known_error": "In our tests of r²SCAN on nine mostly stiff crystals without moments, the gap's dE/d ln V was on average 1.0 eV from the measured one and its dE/dP 7 meV per GPa, though a soft crystal's error per GPa can be many times that, and those tests say nothing of a magnet's slopes."}, "notes": ["The remaining notes are on the crystal's structure and ground state.", "In our tests on oxides, the gap in r²SCAN with a U missed measured ones by 0.5 eV on average, and was about as often too wide as too narrow.", "r²SCAN+U can choose the wrong magnetic order, or give one to a crystal that really has none."], "caution": "Some of these results are doubtful; see the notes after them.", "values": {"gap_slope_with_pressure_meV_per_GPa": -7.9, "gap_slope_with_log_volume_eV": 0.92, "least_direct_gap_slope_with_log_volume_eV": 0.92, "log_moment_slope_with_log_volume": 0.01, "hydrostatic_bulk_modulus_GPa": 117}, "structure": {"cell": {"a": 9.801, "b": 8.915, "c": 5.249, "beta": 105.81}, "sites": [["Ca", "2a", 0, 0, 0], ["Ca", "2b", 0, 0.4039, 0.5], ["Ni", "2a", 0, 0.6106, 0], ["Co", "2b", 0, 0.7936, 0.5], ["Si", "4c", 0.2131, 0.1092, 0.521], ["Si", "4c", 0.2124, 0.295, 0.0194], ["O", "4c", 0.1167, 0.6134, 0.3915], ["O", "4c", 0.1174, 0.7893, 0.8982], ["O", "4c", 0.1386, 0.4524, 0.9284], ["O", "4c", 0.1398, 0.952, 0.4283], ["O", "4c", 0.1482, 0.1832, 0.755], ["O", "4c", 0.1498, 0.2208, 0.2561]], "relaxed_in": "r²SCAN+U (U = 2.4 eV on Ni and 2.3 eV on Co)", "starting_structure": "a calculated one from the Materials Project"}, "ground_state": {"method": "r²SCAN+U", "program": "dft", "energy_above_hull_meV_per_atom": 0, "band_gap_eV": 3.8, "magnetic_order": "antiferromagnetic"}, "notes_on_the_results": {"notes": ["With 2% less and more volume (steps of 0.02 in ln V), and the shape and atoms relaxed, in the same magnetic order, the pressure changes by +2.49 and −2.19 GPa, which is a bulk modulus of 117 GPa. Each 1% of volume changes a by 0.33%, b by 0.41% and c by 0.36%, and the angles too.", "The r²SCAN+U gap changes by −20 meV when squeezed and by +17 meV when stretched, so dE/d ln V is 0.92 eV and dE/dP is −7.9 meV per GPa.", "The least direct gap changes by −21 meV when squeezed and by +16 meV when stretched, so its dE/d ln V is 0.92 eV and its dE/dP is −7.8 meV per GPa.", "The integral of the spin density's size, which is 0.25 μB per atom, changes by −0.02% when squeezed and by +0.01% when stretched, so d ln m/d ln V is 0.01.", "A slope of under 1 eV in the volume is within the method's error, so even its sign is unsure."]}, "run_times": {"this_property": ["r²SCAN+U relaxation in a fixed cell, 9 runs (40 atoms, 84 k-points, spin-polarised): from 2.5 min (2 steps) to 4.2 min (6 steps) on 16 vCPUs (AMD EPYC), summing to 30 min.", "r²SCAN+U single point with band energies, 3 runs (40 atoms, 84 k-points, spin-polarised): from 87 s (bands at 42 k-points) to 2.4 min (bands at 78 k-points) on 16 vCPUs (AMD EPYC), summing to 5.6 min.", "Together these used 9.6 vCPU-hours."]}}